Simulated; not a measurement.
{"formula": "CaSn2As2", "space_group": "R-3m", "property": "orbital make-up of the electronic states", "method": {"name": "r²SCAN+rVV10, with Löwdin's projections of the states", "program": "our DFT code", "known_error": "In our tests on 61 crystals, our DFT code and VASP agreed within 0.05 eV on a centre and 1 point on a share nine times in ten, but another choice of orbitals often changes a share by 10 to 60% of itself, and typically moves a centre by 0.1 eV, or by 0.3 for an early metal's d and 0.7 for a metal's p."}, "notes": ["Our DFT code projects the states on free atoms' orbitals, made orthogonal by Löwdin's method, and our own script averages over energy, so counts and shares are approximate.", "A shell's centre is the mean energy of the middle 80% of its filled states, over all its element's atoms, and its marks are the means around their 10% and 90% points. Its count includes its share of the bonds, so a formally empty shell has one too.", "Energies are from the Fermi level, and states are counted down to −17 eV. A shell may have gaps between its marks, so its centre is a mean and needn't be a level. Weight in a distant band can pull a mark far out, and the centre too.", "Densities of states are of both spins, and are converged to about 5%, except beside narrow peaks and in dips. Those at the Fermi level are averaged over about 0.1 eV, so beside a steep edge they take in its tail.", "The rest of the states lies in shells that aren't named, such as most elements' outer s, or in no orbital, as between the atoms. Most metals' empty p shells aren't projected on, so their neighbours' counts and shares take in part of that weight.", "The empty d shell of Ca is projected on for the shares, and not for the counts.", "The d shell of Ca is wide enough to take in part of the neighbours' states, so its weight at the Fermi level can be too high.", "These states are calculated without spin–orbit coupling, which would split Sn 5p."], "values": {"filled_shells": {"Sn 5s": {"electrons_per_atom": 1.6, "centre_eV": -7.39, "lower_mark_eV": -11.4, "upper_mark_eV": -2.1}, "Sn 5p": {"electrons_per_atom": 2.2, "centre_eV": null, "lower_mark_eV": null, "upper_mark_eV": -2.2}, "As 4s": {"electrons_per_atom": 1.7, "centre_eV": -11.73, "lower_mark_eV": -12.8, "upper_mark_eV": -7.3}, "As 4p": {"electrons_per_atom": 4.1, "centre_eV": -3.59, "lower_mark_eV": -6.9, "upper_mark_eV": -1.8}}, "states_at_the_fermi_level_per_eV_per_atom": 0.06, "mean_states_per_eV_per_atom_in_ranges_from_the_fermi_level": {"−1.5 to 0 eV": 0.11, "−0.3 to 0 eV": 0.034, "0 to 0.3 eV": 0.11, "0 to 1.5 eV": 0.8}, "shares_at_the_fermi_level_percent": {"Sn 5p": 29, "As 4p": 26, "Sn 5s": 16, "Ca 3d": 8, "As 4s": 8, "the rest": 14}, "states_at_the_fermi_level_per_eV_per_atom_of_its_element": {"Ca 3d": 0.023, "Sn 5s": 0.024, "Sn 5p": 0.043, "As 4s": 0.011, "As 4p": 0.038}}, "structure": {"cell": {"a": 4.156, "c": 26.005}, "sites": [["Ca", "3a", 0, 0, 0], ["Sn", "6c", 0, 0, 0.2102], ["As", "6c", 0, 0, 0.403]], "relaxed_in": "r²SCAN+rVV10", "starting_structure": "a calculated one, made by putting other elements into a structure from the Materials Project or the Crystallography Open Database and relaxing it with the learned potential PET-OMat"}, "ground_state": {"method": "r²SCAN+rVV10", "program": "our DFT code", "energy_above_hull_meV_per_atom": 0, "magnetic_order": "none"}, "notes_on_the_results": {"notes": ["Part of Sn 5p lies far down, among the s bands, which pull its lower mark down to −11.1 eV, and can pull its centre too, which comes out at −4.67 eV, so neither is given as a value.", "Within 1.5 eV of the Fermi level the density of states, per eV and atom and averaged over about 0.1 eV, is highest (1.62) at +1.35 eV. Within 1.5 eV of the Fermi level it is lowest (0.031) at −0.15 eV."]}, "run_times": {"this_property": ["Our DFT code, r²SCAN+rVV10 single point with density of states, 2 runs (5 atoms, 10×10×10 k-mesh, 18×18×18 k-mesh for the density of states): 21 to 23 s each on 16 vCPUs (AMD EPYC).", "Of these, the runs added for the analysis of the shells (methods run: r²SCAN+rVV10) used 6.1 vCPU-minutes.", "Of these, the runs added for the analysis of the Fermi level (methods run: r²SCAN+rVV10) used 5.6 vCPU-minutes.", "A calculation may also rest on runs that weren't added for it."]}}